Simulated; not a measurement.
{"formula": "C18H30Br2N6O8", "space_group": "P-1", "property": "band gap", "method": {"name": "HSE06, without phonons or spin–orbit coupling, but for the values that name the coupling", "program": "dft", "known_error": ""}, "notes": ["Coordinates of k are in the reciprocal axes of the conventional cell."], "values": {"band_gap_eV": 2.94, "gap_type": "direct", "valence_top_at": "zone-boundary point k = (0, 0.5, 0)", "conduction_bottom_at": "zone-boundary point k = (0, 0.5, 0)", "least_direct_gap_eV": 2.94, "band_gap_with_spin_orbit_eV": 2.94}, "structure": {"cell": {"a": 5.724, "b": 9.152, "c": 11.604, "alpha": 107.74, "beta": 92.79, "gamma": 98.63}, "sites": [["C", "2i", 0.0239, 0.0396, 0.2457], ["C", "2i", 0.0662, 0.0747, 0.047], ["C", "2i", 0.0794, 0.9347, 0.6471], ["C", "2i", 0.1007, 0.3769, 0.7703], ["C", "2i", 0.1897, 0.3659, 0.6497], ["C", "2i", 0.2154, 0.8084, 0.8192], ["C", "2i", 0.2563, 0.8432, 0.6247], ["C", "2i", 0.3234, 0.7793, 0.7132], ["C", "2i", 0.3612, 0.8205, 0.5068], ["H", "2i", 0.0183, 0.9864, 0.5817], ["H", "2i", 0.0817, 0.6863, 0.2462], ["H", "2i", 0.0607, 0.1751, 0.0159], ["H", "2i", 0.0959, 0.4982, 0.8202], ["H", "2i", 0.1624, 0.9694, 0.2238], ["H", "2i", 0.1368, 0.4606, 0.3841], ["H", "2i", 0.2063, 0.3282, 0.8251], ["H", "2i", 0.2507, 0.0646, 0.0656], ["H", "2i", 0.2613, 0.7642, 0.8925], ["H", "2i", 0.2772, 0.4216, 0.269], ["H", "2i", 0.3386, 0.5329, 0.1105], ["H", "2i", 0.3999, 0.3687, 0.0527], ["H", "2i", 0.3931, 0.3185, 0.4569], ["H", "2i", 0.4459, 0.2352, 0.6784], ["H", "2i", 0.4565, 0.7052, 0.7006], ["O", "2i", 0.1085, 0.426, 0.5783], ["O", "2i", 0.258, 0.4022, 0.3464], ["O", "2i", 0.2886, 0.8763, 0.4303], ["O", "2i", 0.3162, 0.4282, 0.1174], ["N", "2i", 0.0452, 0.8974, 0.8384], ["N", "2i", 0.3645, 0.2807, 0.6205], ["N", "2i", 0.4597, 0.2614, 0.5118], ["Br", "2i", 0.436, 0.7913, 0.1058]], "relaxed_in": "r²SCAN+rVV10", "starting_structure": "a measured one from the Crystallography Open Database"}, "ground_state": {"method": "r²SCAN+rVV10", "program": "dft", "energy_above_hull_meV_per_atom": 189, "band_gap_eV": 2.1, "magnetic_order": "none"}, "notes_on_the_results": {"notes": ["The valence bands are as high at Γ, to within 0.01 eV.", "Spin–orbit coupling doesn't change the gap in r²SCAN on this structure, and so is taken not to change HSE06's.", "The remaining notes are on the crystal's structure and ground state.", "Its volume ends 7% smaller than in the measured structure from which it began. The calculation leaves out thermal and zero-point expansion."]}, "run_times": {"this_property": ["HSE06 single point with band energies (64 atoms, 20 k-points, bands at 6 k-points): 60 s on 32 vCPUs (Intel Xeon).", "r²SCAN single point, 2 runs (64 atoms): 7 s (20 k-points) and 26 s (72 k-points) on 16 vCPUs (Intel Xeon).", "r²SCAN single point with band energies, 2 runs (64 atoms, 20 k-points): 19 s (bands at 8 k-points) and 21 s (bands at 82 k-points) on 16 vCPUs.", "r²SCAN+SOC single point with band energies (64 atoms, 20 k-points, with a search for the band edges over many further k-points): 45 s on 16 vCPUs (Intel Xeon).", "Together these used 63 vCPU-minutes.", "Of these, the runs added for a study of the band edges with spin–orbit coupling (methods run: r²SCAN, r²SCAN+SOC) used 31 vCPU-minutes.", "A calculation may also rest on runs that weren't added for it."]}}